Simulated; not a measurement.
{"material": "amorphous Si₆₆N₃₄ at 2.391 g/cm³", "family": "covalent amorphous films", "design": {"base": "Si", "second": "N", "second_percent": 34, "third": null, "third_percent": 0, "fourth": null, "fourth_percent": 0, "packing": 90}, "nominal_atomic_percent": {"N": 34.0, "Si": 66.0}, "method": "One cell of this glass, which learned potentials quenched from the melt and DFT then relaxed. One cell's values scatter about the glass's. Springs hindered gas molecules from forming while it was hot, and where there is Si they also hinder any O from bonding to C or H. The density is an input. So fast a quench leaves far more dangling bonds than a real film has, and the composition may really crystallise or unmix. VASP then calculated the cells in r²SCAN+rVV10 at one k-point, without spin. A cell counts as relaxed if no force is over 0.15 eV/Å. A learned potential proposes how the ions follow a strain or a field, and directions in which it slides are pinned. That can leave one cell's modulus a fifth too high. The moduli are Voigt's averages, an upper bound. Neighbours are counted within 0.4 Å of the sum of their covalent radii but not across four-membered rings, and their means are over the atoms other than hydrogen. The mean bond length averages each kind of bond's median, and leaves out bonds to hydrogen. The formation energy is from the elements' crystals and molecules, whose runs had their own cutoff and k-meshes, with no correction. The electrons' responses are plain r²SCAN's. The spectrum is of independent electrons on a finer mesh, with the empty bands raised by HSE06's shift. The index is at 633 nm, from ε∞ in a finite field, with that spectrum's dispersion. A defect's absorption can pull a cell's index below √ε∞.", "check_against_measurements": {"summary": "Against measurements on deposited films, at their measured densities, this method's mean error, and its root-mean-square error in a change, were: Young's modulus 15% high and 31% (9 cases, and 4 with no value); index 31% high and 76% (10 cases, and 7 with no value); dielectric constant κ 4% low and 23% (13 cases, and 1 with no value). Over amorphous materials of all sorts, they were 1% high and 2% for 50 bond lengths, and 1% high and 13% for 53 coordination numbers. The index did no better than predicting no change. No formation energy or thermal conductivity was compared.", "properties": {"Young's modulus": {"bar": "missed, with an error in a change of 31%, against a bar of 22% and 143% for predicting no change", "least_change_taken_as_resolved": "37%"}, "dielectric constant κ": {"bar": "missed, with an error in a change of 23%, against a bar of 15% and 40% for predicting no change", "least_change_taken_as_resolved": "27%"}, "mean bond length": {"bar": "missed, with an error in a change of 2.7% among films, against a bar of 2% and 22% for predicting no change", "least_change_taken_as_resolved": "4%"}, "mean coordination number": {"bar": "missed, with an error in a change of 13% (15% among films), against a bar of 10% and 69% for predicting no change", "least_change_taken_as_resolved": "17%"}}, "failed": {"refractive index": "an error in a change of 76%, against a bar of 3.5% and 18% for predicting no change"}}, "atoms_in_the_cell": {"N": 34, "Si": 66}, "density_g_per_cm3": 2.391, "youngs_modulus_gpa": 138.538, "mean_coordination": 3.56, "mean_bond_length_angstrom": 2.038, "formation_energy_ev_per_atom": -0.413, "pressure_gpa": -5.186, "static_dielectric_constant": 12.813, "refractive_index": 3.221, "bulk_modulus_gpa": 75.828, "shear_modulus_gpa": 57.942, "electronic_dielectric_constant": 9.73, "hse06_gap_between_levels_at_gamma_ev": 0.919, "failures": [], "structure_from_the_learned_potential": {"cubic_cell_side_angstrom": 11.74, "positions_angstrom": {"N": [[5.919, 10.531, 11.188], [7.203, 6.073, 4.994], [6.132, 4.696, 7.371], [9.708, 2.608, 4.236], [4.162, 9.033, 1.149], [11.116, 7.582, 2.526], [9.54, 5.824, 0.355], [9.474, 10.025, 2.733], [5.321, 4.702, 3.258], [5.003, 3.829, 0.479], [7.901, 3.584, 0.04], [9.954, 5.606, 4.726], [7.067, 3.302, 4.857], [6.339, 1.424, 0.349], [4.442, 5.979, 5.589], [3.682, 6.155, 1.517], [5.562, 11.273, 2.139], [4.516, 3.129, 5.62], [5.469, 7.437, 3.116], [5.906, 3.215, 9.743], [6.594, 6.035, 0.977], [10.711, 3.331, 11.173], [2.358, 8.122, 3.011], [9.608, 8.579, 0.357], [0.206, 9.4, 4.392], [3.33, 4.162, 7.945], [7.072, 9.05, 1.394], [7.513, 5.549, 9.964], [4.677, 5.861, 9.501], [5.254, 1.856, 3.089], [7.893, 1.022, 2.903], [8.472, 7.069, 2.615], [9.388, 8.218, 4.879], [6.217, 0.461, 9.36]], "Si": [[1.913, 3.317, 1.518], [8.684, 6.702, 4.303], [2.657, 9.84, 0.573], [1.821, 9.991, 7.457], [7.866, 5.325, 11.703], [8.705, 9.8, 1.175], [3.229, 4.855, 9.601], [8.958, 11.469, 3.56], [2.007, 5.608, 1.35], [6.847, 0.219, 10.955], [9.964, 8.333, 6.561], [2.27, 11.39, 2.41], [4.423, 7.408, 8.665], [6.293, 3.007, 11.447], [1.328, 6.186, 5.363], [2.831, 2.44, 7.965], [4.472, 0.258, 3.308], [8.738, 8.109, 8.619], [10.472, 8.838, 3.614], [9.364, 4.229, 7.258], [0.977, 8.29, 10.943], [6.895, 7.445, 2.006], [0.429, 2.422, 11.649], [0.651, 1.364, 2.107], [3.899, 7.713, 2.251], [4.725, 1.706, 6.723], [9.119, 0.13, 11.447], [0.991, 6.944, 3.013], [2.527, 8.75, 9.28], [5.142, 5.153, 1.559], [1.906, 9.584, 3.889], [6.36, 1.979, 8.526], [5.589, 6.114, 4.278], [6.401, 1.04, 2.042], [2.265, 1.56, 10.105], [10.651, 5.104, 10.868], [4.515, 4.544, 6.648], [3.063, 10.907, 10.262], [5.639, 9.953, 1.031], [10.866, 6.163, 6.197], [1.22, 5.943, 10.876], [3.461, 7.219, 6.379], [7.832, 11.662, 5.673], [9.783, 7.171, 1.428], [10.402, 3.96, 5.001], [11.698, 9.865, 6.086], [9.151, 2.548, 11.006], [3.46, 9.627, 5.793], [5.46, 3.216, 4.13], [0.991, 2.202, 6.634], [9.416, 0.273, 7.552], [7.366, 4.62, 6.063], [8.084, 1.994, 4.435], [11.311, 0.471, 6.102], [10.746, 1.201, 3.918], [5.178, 11.392, 5.53], [10.381, 11.027, 9.615], [10.335, 8.808, 10.484], [0.972, 3.849, 5.103], [5.371, 10.65, 9.52], [8.746, 2.306, 8.555], [6.28, 8.834, 8.166], [9.032, 5.78, 9.071], [6.111, 4.883, 9.145], [0.973, 11.512, 9.092], [3.465, 3.275, 11.505]]}}, "structure_relaxed_by_dft": {"cubic_cell_side_angstrom": 11.74, "positions_angstrom": {"N": [[5.932, 10.521, 11.204], [7.234, 6.051, 4.997], [6.147, 4.711, 7.382], [9.776, 2.606, 4.16], [4.185, 9.0, 1.191], [11.125, 7.582, 2.53], [9.503, 5.838, 0.385], [9.465, 10.012, 2.759], [5.351, 4.682, 3.274], [4.955, 3.803, 0.497], [7.856, 3.589, 0.071], [9.967, 5.536, 4.673], [7.097, 3.284, 4.882], [6.338, 1.411, 0.353], [4.458, 5.976, 5.559], [3.675, 6.135, 1.572], [5.565, 11.268, 2.147], [4.546, 3.146, 5.643], [5.483, 7.43, 3.139], [5.875, 3.212, 9.759], [6.567, 6.025, 1.02], [10.64, 3.408, 11.201], [2.368, 8.1, 3.058], [9.624, 8.596, 0.365], [0.215, 9.377, 4.412], [3.297, 4.24, 7.908], [7.079, 9.048, 1.406], [7.464, 5.562, 10.015], [4.659, 5.841, 9.516], [5.244, 1.847, 3.106], [7.868, 1.017, 2.948], [8.479, 7.083, 2.624], [9.43, 8.163, 4.898], [6.217, 0.44, 9.368]], "Si": [[1.84, 3.328, 1.586], [8.699, 6.684, 4.294], [2.698, 9.8, 0.558], [1.805, 10.001, 7.536], [7.825, 5.332, 11.737], [8.705, 9.792, 1.19], [3.189, 4.873, 9.602], [8.945, 11.452, 3.592], [1.999, 5.603, 1.387], [6.858, 0.206, 10.959], [9.997, 8.249, 6.581], [2.28, 11.349, 2.383], [4.397, 7.367, 8.639], [6.254, 2.997, 11.462], [1.312, 6.14, 5.374], [2.714, 2.555, 7.884], [4.463, 0.244, 3.313], [8.735, 8.159, 8.647], [10.479, 8.827, 3.629], [9.345, 4.372, 7.4], [0.978, 8.319, 10.981], [6.89, 7.445, 2.021], [0.39, 2.596, 11.637], [0.664, 1.309, 2.015], [3.909, 7.698, 2.292], [4.683, 1.727, 6.758], [9.122, 0.161, 11.434], [0.988, 6.954, 3.046], [2.437, 8.515, 9.203], [5.125, 5.129, 1.587], [1.909, 9.594, 3.898], [6.319, 1.968, 8.552], [5.621, 6.106, 4.278], [6.393, 1.039, 2.051], [2.06, 1.845, 10.017], [10.601, 5.172, 10.87], [4.533, 4.577, 6.655], [3.075, 10.546, 10.134], [5.641, 9.943, 1.043], [10.836, 5.974, 6.25], [1.199, 5.968, 10.919], [3.467, 7.198, 6.362], [7.883, 11.678, 5.718], [9.784, 7.189, 1.432], [10.653, 4.006, 4.458], [11.717, 9.849, 6.115], [9.107, 2.58, 11.042], [3.415, 9.656, 5.828], [5.48, 3.2, 4.147], [0.985, 2.283, 6.396], [9.486, 0.328, 7.593], [7.403, 4.616, 6.08], [8.14, 2.009, 4.444], [11.339, 0.464, 6.069], [10.778, 1.129, 3.858], [5.152, 11.408, 5.559], [10.501, 11.065, 9.672], [10.355, 8.835, 10.488], [1.188, 3.824, 4.743], [5.377, 10.606, 9.529], [8.719, 2.344, 8.554], [6.27, 8.858, 8.082], [8.969, 5.86, 9.135], [6.098, 4.875, 9.163], [1.135, 11.564, 9.258], [3.397, 3.278, 11.514]]}}, "run_times": ["melt and quenches on learned NEPs in LAMMPS, and an anneal on PET-MAD-S 1.6, 6 runs (100 atoms): 2,587 to 3,400 s each on 4 vCPUs (Intel Xeon).", "r²SCAN+rVV10 relaxation in VASP, 6 runs (100 atoms): 440 to 1,221 s each on 16 vCPUs (AMD EPYC, Intel Xeon).", "r²SCAN response to a field in VASP, 3 runs (100 atoms): 2,255 to 2,435 s each on 16 vCPUs (AMD EPYC).", "r²SCAN response to a field in VASP (again, by damped steps, as the Born charges had missed their sum rule), 2 runs (100 atoms): 4,104 to 5,099 s each on 16 vCPUs (AMD EPYC, Intel Xeon).", "r²SCAN+rVV10 force constants in VASP, 3 runs (100 atoms): 830 to 1,089 s each on 16 vCPUs (AMD EPYC).", "r²SCAN+rVV10 elastic constants in VASP, 6 runs (100 atoms): 748 to 1,841 s each on 16 vCPUs (AMD EPYC, Intel Xeon).", "HSE06 levels in VASP, 4 runs (100 atoms): 105 to 168 s each on 16 vCPUs (AMD EPYC, Intel Xeon).", "r²SCAN optical spectrum in VASP, 4 runs (100 atoms): 417 to 746 s each on 16 vCPUs (AMD EPYC, Intel Xeon).", "r²SCAN response to a field in VASP, with no result: 103 s on 16 vCPUs (AMD EPYC)."]}